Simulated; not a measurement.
{"formula": "YbFe2P2", "space_group": "I4/mmm", "property": "band gap", "method": {"name": "HSE06, without phonons or spin–orbit coupling", "program": "dft", "known_error": "In our tests HSE06 closed several narrow gaps, of up to 0.3 eV, and an optical one of 0.75 eV. A zero can also be false where the real crystal has a lower symmetry."}, "notes": ["The run keeps the crystal's symmetry, so it could miss a gap that needs orbitals or charges to order.", "The remaining notes are on the crystal's structure and ground state.", "r²SCAN binds trivalent Yb too weakly, by about 0.6 eV for each Yb atom beyond its usual error, and divalent YbCl₂ by 0.4, in our tests against measurement. It also puts Yb's filled 4f levels too high, which narrows the gap of a compound of divalent Yb or closes it.", "In square sheets of Fe in tetrahedra, r²SCAN gives moments that are too large, and often a gap. Real crystals with such sheets are mostly metals, with smaller moments or, as in FeSe and LiFeAs, no magnetic order."], "caution": "Some of these results are doubtful; see the notes after them.", "structure": {"cell": {"a": 3.79, "c": 9.518}, "sites": [["Yb", "2a", 0, 0, 0], ["Fe", "4d", 0, 0.5, 0.25], ["P", "4e", 0, 0, 0.366]], "relaxed_in": "r²SCAN", "starting_structure": "a calculated one from the Alexandria database"}, "values": {"band_gap_eV": 0.0, "sizes_of_the_largest_moments_within_atomic_spheres_μB": {"Fe": 2.1}}, "ground_state": {"method": "r²SCAN", "program": "dft", "energy_above_hull_meV_per_atom": 0, "band_gap_eV": 0.0, "band_gap_with_spin_orbit_eV": 0.0, "magnetic_order": "antiferromagnetic", "kind_of_order_is_decided_in_this_method": false}, "notes_on_the_results": {"notes": ["The moments change markedly in HSE06: one on Fe is 2.09 μB, against 0.73 μB in r²SCAN.", "The remaining notes are on the crystal's structure and ground state.", "The magnetic order is undecided, since the lowest states are too close to rank with confidence. DFT often gives a metal weak moments that the real one lacks, so this one's may not be real.", "Spin–orbit coupling takes the ground state's density of states at the Fermi level from 0.59 to 0.95 per eV per atom. So large a change may come from a sharp peak, and is then unreliable."]}, "run_times": {"this_property": ["HSE06 single point with band energies (10 atoms, 147 k-points, bands at 11 k-points, spin-polarised): 13 min on 16 vCPUs (Intel Xeon).", "HSE06 single point (10 atoms, 147 k-points, spin-polarised): 4.8 min on 16 vCPUs (Intel Xeon).", "Together these used 4.6 vCPU-hours."]}}